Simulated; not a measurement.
{"formula": "GeSb2Te4", "space_group": "R3m", "property": "point defect", "of": {"defect": "Ni on Ge's site"}, "method": {"name": "HSE06 supercell at one k-point, with the atoms held where r²SCAN+rVV10 left them after a search in PBEsol, and corrected for its size", "program": "VASP 6.6.1, with our DFT code for the band gap and the permittivities, our DFT code for the step to the valence-band top, and pydefect 0.10.1 for the correction", "known_error": "Twelve levels of V to Ni in five semiconductors, none an oxide or halide, lay 0.2 eV too near the valence band on average and up to 0.75. Any check of this hybrid's levels against measurement, here or in the notes, used r²SCAN's step from the supercell's highest filled level to the valence-band top. None was repeated with the hybrid's own step, which is used here. That step is calculated in our DFT code, and is taken to be the same in VASP. At its one k-point the perfect supercell has relaxed to a structure that differs by 0.06 Å (root mean square) from the crystal's own cell. The band edges are that cell's, and the supercell's may differ, so the levels' places in the gap are less sure."}, "notes": ["Where Ni has a partly filled d or f shell, its levels are less sure, since its structures and spins come from semilocal functionals, and a hybrid too can misplace such a shell.", "An electron that might trap itself beside it wasn't sought. Only the nearest neighbours are listed, so longer bonds may be left out.", "The remaining notes are on the crystal's structure and ground state.", "Without spin–orbit coupling, a narrow gap in r²SCAN+rVV10 of a compound of Sb, Te, Hg or Tl can be too wide as well as too narrow.", "With spin–orbit coupling a gap in r²SCAN+rVV10 is usually too narrow, so it needn't be nearer the real one than the gap without."], "caution": "Some of these results are doubtful; see the notes after them.", "structure": {"cell": {"a": 4.223, "c": 42.779}, "sites": [["Ge", "3a", 0, 0, 0], ["Sb", "3a", 0, 0, 0.2422], ["Sb", "3a", 0, 0, 0.4816], ["Te", "3a", 0, 0, 0.1081], ["Te", "3a", 0, 0, 0.3663], ["Te", "3a", 0, 0, 0.6164], ["Te", "3a", 0, 0, 0.8624]], "relaxed_in": "r²SCAN+rVV10", "starting_structure": "a calculated one from the Materials Project"}, "values": {"host_band_gap_eV": 0.4, "stable_charges": [0, -1], "transition_levels": [{"charges": "0/-1", "above_valence_band_eV": 0.16, "below_conduction_band_eV": 0.24}]}, "ground_state": {"method": "r²SCAN+rVV10", "program": "our DFT code", "energy_above_hull_meV_per_atom": 17, "magnetic_order": "none"}, "notes_on_the_results": {"notes": ["Charges from +2 to −2 were calculated, in a supercell of 49 atoms whose images lie 11.2 Å apart. There, at one mean-value k-point, away from Γ, VASP relaxed 27 defect structures with PBEsol, and then, with r²SCAN+rVV10, the best at each charge that the defect held. A relaxation stops, often at its first step in the second functional, once it is predicted to gain under 4 meV more in the first or 8 meV in the second, and that gain is counted. One that runs out of steps may have up to 50 meV left. The size correction (after Kumagai and Oba) uses a static permittivity of 23 to 141 by axis, from our DFT code's perturbation theory with r²SCAN. That functional gives this crystal a direct gap of only 0.33 eV, so the permittivity is a rough one, from a coarse k-mesh that avoids the points of high symmetry.", "VASP then ran HSE06 on four of the defect's structures and on the perfect cell, with the atoms held. Those are the states that were stable in r²SCAN or might become so, with any other spin that lay lowest in PBEsol but that neither of the two could hold, and the hybrid hasn't tested any other charge. The valence-band top is the perfect cell's highest level, moved by HSE06's own step from its k-point to the true top, and the gap of 0.4 eV is HSE06's by our DFT code. Spin–orbit coupling is left out, and may narrow that gap by up to a few tenths of an eV. The step from the perfect cell's highest filled level to the valence-band top is 0.42 eV, by two HSE06 runs in our DFT code on r²SCAN+rVV10's structures: the perfect supercell at its one k-point, and the crystal's own cell on a k-mesh. Having only one k-point shifts that level, usually downwards through the exact exchange, and counting the step from it cancels that error.", "As the Fermi level rises through the gap, the defect's charge goes from 0 to −1. (0/−1) lies 0.16 eV above the valence-band top and 0.24 eV below the conduction-band bottom. No positive state was found to be stable in the gap (though the crossing (+1/0) lies only 0.25 eV inside the valence band).", "At a charge of 0, with two unpaired electrons and 82% of the atoms' spin on one Ni, it has 6 Te at 2.65 to 3.29 Å, where Ge had 6 Te at 2.82 to 3.25 Å. At a charge of −1, with one unpaired electron and 92% of the atoms' spin on one Ni, it has 6 Te at 2.64 to 3.33 Å, where Ge had 6 Te at 2.82 to 3.25 Å.", "The remaining notes are on the crystal's structure and ground state.", "The crystal's relaxation moved far from the starting structure.", "Another structure of this formula, one from Alexandria in space group R-3m, lies 9 meV per atom below the crystal."]}, "run_times": {"this_property": ["Our DFT code, r²SCAN single point, 2 runs (7 atoms): 5 s (49 k-points) and 11 s (196 k-points) on 4 vCPUs (AMD EPYC).", "Our DFT code, r²SCAN single point with band energies, 7 runs (7 atoms): from 9 s (100 k-points, bands at 4 k-points) to 18 s (121 k-points, bands at 88 k-points) on 4 vCPUs (AMD EPYC), summing to 84 s.", "Our DFT code, HSE06 single point with band energies, 2 runs (7 atoms, 100 k-points): 30 min (bands at 3 k-points) and 34 min (bands at 5 k-points) on 16 vCPUs (AMD EPYC).", "Our DFT code, r²SCAN DFPT permittivity and Born charges with their ground state (7 atoms, 49 k-points): 7.0 min on 4 vCPUs (AMD EPYC).", "Our DFT code, r²SCAN DFPT Γ-point phonons with their ground state (7 atoms, 49 k-points): 7.3 min on 16 vCPUs (AMD EPYC).", "pydefect, finite-size charge corrections, 30 runs: 2 to 3 s each on 4 vCPUs, summing to 77 s.", "Our DFT code, HSE06 single point of the perfect supercell for the step to the valence-band top (49 atoms, 1 k-point): 34 s on 16 vCPUs (Intel Xeon).", "Our DFT code, HSE06 single point with band edges for the step to the valence-band top (7 atoms, 98 k-points): 51 s on 16 vCPUs (Intel Xeon).", "Its runs, timed or not, include those on the perfect crystal, and the semilocal search for the defect's structures."]}}